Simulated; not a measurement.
{"formula": "C9H25IN3NaO", "space_group": "C2/m", "property": "Bader charges", "method": {"name": "r²SCAN+rVV10, with Bader's analysis of the density", "program": "our DFT code", "known_error": "In our tests on over 100 crystals, our DFT code's and VASP's mean charges of an element differed by 0.01 e in the median, and by about 0.3 e at most, in perchlorates, where our DFT code's match a calculation with all the electrons."}, "notes": ["Sites are numbered by element in the order of the structure's list, and are given only where an element's atoms differ by 0.05 e or more.", "A Bader charge is not an oxidation state: in a salt it's usually smaller, and in an alloy it also counts how the atoms share the space.", "Our own script averages the atoms' charges, and gives any maximum of the density on a bond between two like atoms of a non-metal or metalloid to those atoms.", "The values leave out spin–orbit coupling.", "The remaining notes are on the crystal's structure and ground state.", "In a crystal of molecules, the gap in r²SCAN+rVV10 was typically 35 to 45% narrower than by G₀W₀ in our tests.", "With spin–orbit coupling a gap in r²SCAN+rVV10 is usually too narrow, so it needn't be nearer the real one than the gap without."], "values": {"mean_charges_e": {"Na": 0.88, "C": 0.32, "O": -1.27, "N": -1.1, "H": 0.06, "I": -0.7}, "charges_of_unlike_sites_e": {"C1": 0.29, "C2": 0.36, "C3": 0.3, "C4": 0.33, "C5": 0.31, "H1": -0.02, "H2": 0.59, "H3": -0.01, "H4": 0.0, "H5": 0.03, "H6": 0.03, "H7": 0.02, "H8": -0.01, "H9": 0.02, "H10": 0.0, "H11": 0.04, "H12": 0.03, "H13": 0.04}, "mean_basin_volumes_Å3": {"Na": 9.2, "C": 8.4, "O": 21.4, "N": 11.0, "H": 6.6, "I": 52.8}}, "structure": {"cell": {"a": 13.619, "b": 17.057, "c": 7.491, "beta": 122}, "sites": [["Na", "4i", 0.145, 0, 0.6017], ["C", "4i", 0.2664, 0, 0.3416], ["C", "8j", 0.1159, 0.4287, 0.3358], ["C", "8j", 0.1598, 0.1999, 0.6664], ["C", "8j", 0.191, 0.3579, 0.3661], ["C", "8j", 0.1957, 0.3771, 0.0501], ["O", "4i", 0.0253, 0, 0.7369], ["N", "4i", 0.3168, 0, 0.5689], ["N", "8j", 0.2354, 0.1315, 0.7209], ["H", "4i", 0.3347, 0, 0.3041], ["H", "8j", 0.0236, 0.0454, 0.8159], ["H", "8j", 0.0606, 0.4144, 0.3986], ["H", "8j", 0.0572, 0.4395, 0.1677], ["H", "8j", 0.1033, 0.1921, 0.7273], ["H", "8j", 0.1072, 0.2059, 0.4955], ["H", "8j", 0.1337, 0.3067, 0.2934], ["H", "8j", 0.1483, 0.4325, 0.0049], ["H", "8j", 0.1329, 0.3289, 0.9736], ["H", "8j", 0.2103, 0.254, 0.7344], ["H", "8j", 0.212, 0.0516, 0.2698], ["H", "8j", 0.2484, 0.345, 0.5338], ["H", "8j", 0.2462, 0.1229, 1.009], ["I", "4g", 0, 0.1591, 0]], "relaxed_in": "r²SCAN+rVV10", "starting_structure": "a measured one from the Crystallography Open Database"}, "ground_state": {"method": "r²SCAN+rVV10", "program": "our DFT code", "energy_above_hull_meV_per_atom": 106, "magnetic_order": "none"}, "notes_on_the_results": {"notes": ["The basins leave out 3% of the cell, where the density is under 0.001 electrons per bohr³."]}, "run_times": {"this_property": ["Our DFT code, r²SCAN+rVV10 single point with Bader charges (80 atoms, 60 k-points): 23 s on 16 vCPUs (AMD EPYC)."]}}